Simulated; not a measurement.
{"series": "A surface atom takes its neighbour's end group and leaves with two (the surface: Si(100)-(2×1), with one F on each dimer atom; the site: 1; the atom's end groups: F; the atom's bonds to the solid: 3; the group that moves: F)", "what_changes": "the reacting element", "about": "These values are gathered from the members' own records, and the series may have further members that aren't given here. A pair of members is compared in the methods that have both. The methods disagree on it if two put it in opposite orders, each by more than any stated margin, and it's otherwise too close to tell if one is within that margin. Signs are counted likewise. A percentage is null where the mean size is within the margin. Agreement between methods doesn't show that they're right.", "quantities": [{"quantity": "the largest rise on the whole way from the reactants to the products, any desorption included, in eV", "methods_and_checks": ["Plane-wave PAW DFT on slabs in the DFT code, with no zero-point terms. A learned potential proposed the structures, r²SCAN+rVV10 converged them, and any other method is a single point on those. Against seven measured activation energies of eliminations from silanes, halodisilanes and germanes in the gas, r²SCAN+rVV10 with zero-point terms was off by 0.18 eV on average (8%), and missed our mark on the changes between like reactions (0.28 eV off, or about 100% of their mean size). On those molecules ωB97M-V (7%) and CCSD(T) (5%) met our marks. Taking SiF₂, SiCl₂, GeCl₂ or GeBr₂ out of a whole dimer on a perfect (100) terrace needed about twice the energy that their measured desorption temperatures imply (2.1 eV or 93% more, for an assumed prefactor of 10¹⁴ per second), which missed our mark, so a real face probably loses them by another route. RPBE has no dispersion term, so can put a state that dispersion binds, as it does a large adsorbed molecule, far too high. The methods' agreement is therefore also counted without it."], "members": [{"member": "Ge", "note": "Its own record lists a doubt.", "r²SCAN+rVV10": 4.91, "HSE06-D3(BJ)": 4.92, "rev-vdW-DF2": 4.06, "RPBE": 3.55}, {"member": "Si", "note": "Its own record lists a doubt.", "r²SCAN+rVV10": 4.92, "HSE06-D3(BJ)": 4.92, "rev-vdW-DF2": 4.13, "RPBE": 3.72}], "agreement": {"margin": 0.03, "all methods but RPBE": {"on_each_member's_sign": {"agree": 2, "disagree": 0}, "on_each_pair's_order": {"agree": 0, "disagree": 0, "too_close_to_tell": 1}}, "all methods": {"on_each_member's_sign": {"agree": 2, "disagree": 0}, "on_each_pair's_order": {"agree": 0, "disagree": 0, "too_close_to_tell": 1}}, "HSE06-D3(BJ) against r²SCAN+rVV10": {"on_each_member's_sign": {"agree": 2, "disagree": 0}, "on_each_pair's_order": {"agree": 0, "disagree": 0, "too_close_to_tell": 1}, "mean_difference": 0.005, "mean_absolute_difference_as_percent_of_the_mean_size": 0.1, "mean_absolute_difference_in_changes_between_members_as_percent_of_their_mean_size": null}, "rev-vdW-DF2 against r²SCAN+rVV10": {"on_each_member's_sign": {"agree": 2, "disagree": 0}, "on_each_pair's_order": {"agree": 0, "disagree": 0, "too_close_to_tell": 1}, "mean_difference": -0.82, "mean_absolute_difference_as_percent_of_the_mean_size": 16.7, "mean_absolute_difference_in_changes_between_members_as_percent_of_their_mean_size": null}, "RPBE against r²SCAN+rVV10": {"on_each_member's_sign": {"agree": 2, "disagree": 0}, "on_each_pair's_order": {"agree": 0, "disagree": 0, "too_close_to_tell": 1}, "mean_difference": -1.28, "mean_absolute_difference_as_percent_of_the_mean_size": 26.0, "mean_absolute_difference_in_changes_between_members_as_percent_of_their_mean_size": null}}}, {"quantity": "the reaction energy, in eV", "methods_and_checks": ["Plane-wave PAW DFT on slabs in the DFT code, with no zero-point terms. A learned potential proposed the structures, r²SCAN+rVV10 converged them, and any other method is a single point on those. Against seven measured activation energies of eliminations from silanes, halodisilanes and germanes in the gas, r²SCAN+rVV10 with zero-point terms was off by 0.18 eV on average (8%), and missed our mark on the changes between like reactions (0.28 eV off, or about 100% of their mean size). On those molecules ωB97M-V (7%) and CCSD(T) (5%) met our marks. Taking SiF₂, SiCl₂, GeCl₂ or GeBr₂ out of a whole dimer on a perfect (100) terrace needed about twice the energy that their measured desorption temperatures imply (2.1 eV or 93% more, for an assumed prefactor of 10¹⁴ per second), which missed our mark, so a real face probably loses them by another route. RPBE has no dispersion term, so can put a state that dispersion binds, as it does a large adsorbed molecule, far too high. The methods' agreement is therefore also counted without it."], "members": [{"member": "Ge", "note": "Its own record lists a doubt.", "r²SCAN+rVV10": 4.91, "HSE06-D3(BJ)": 4.92, "rev-vdW-DF2": 4.06, "RPBE": 3.55}, {"member": "Si", "note": "Its own record lists a doubt.", "r²SCAN+rVV10": 4.92, "HSE06-D3(BJ)": 4.92, "rev-vdW-DF2": 4.13, "RPBE": 3.72}], "agreement": {"margin": 0.03, "all methods but RPBE": {"on_each_member's_sign": {"agree": 2, "disagree": 0}, "on_each_pair's_order": {"agree": 0, "disagree": 0, "too_close_to_tell": 1}}, "all methods": {"on_each_member's_sign": {"agree": 2, "disagree": 0}, "on_each_pair's_order": {"agree": 0, "disagree": 0, "too_close_to_tell": 1}}, "HSE06-D3(BJ) against r²SCAN+rVV10": {"on_each_member's_sign": {"agree": 2, "disagree": 0}, "on_each_pair's_order": {"agree": 0, "disagree": 0, "too_close_to_tell": 1}, "mean_difference": 0.005, "mean_absolute_difference_as_percent_of_the_mean_size": 0.1, "mean_absolute_difference_in_changes_between_members_as_percent_of_their_mean_size": null}, "rev-vdW-DF2 against r²SCAN+rVV10": {"on_each_member's_sign": {"agree": 2, "disagree": 0}, "on_each_pair's_order": {"agree": 0, "disagree": 0, "too_close_to_tell": 1}, "mean_difference": -0.82, "mean_absolute_difference_as_percent_of_the_mean_size": 16.7, "mean_absolute_difference_in_changes_between_members_as_percent_of_their_mean_size": null}, "RPBE against r²SCAN+rVV10": {"on_each_member's_sign": {"agree": 2, "disagree": 0}, "on_each_pair's_order": {"agree": 0, "disagree": 0, "too_close_to_tell": 1}, "mean_difference": -1.28, "mean_absolute_difference_as_percent_of_the_mean_size": 26.0, "mean_absolute_difference_in_changes_between_members_as_percent_of_their_mean_size": null}}}]}